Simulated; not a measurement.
{"material": "amorphous SiO₂/largely crystalline HfO₂ with an oxide layer of 50% Nb and 50% Sn", "family": "dipole layers between amorphous silica and largely crystalline hafnia", "design": {"dopant": "Sn", "codopant": "Nb", "share": 50}, "added_cations_1e14_per_cm2": {"Nb": 3.63, "Sn": 3.63}, "method": "Learned potentials made this structure. NEP89 quenched the two films, and PET-MAD relaxed them, and then, with every mass set to 25 u, melted the middle of the stack at 5000 K, held it at 3200 K for 4.5 ps, cooled it to 1400 K in 9 ps and then to 100 K, and relaxed it. r²SCAN at 500 eV (PAW, Γ point, dipole correction) then relaxed it for up to 12 steps, towards 0.12 eV/Å. Atoms tagged 0 stayed where the potentials put them, and those tagged 2 moved as one body. The undoped stacks' and crystalline oxides' values were calculated beforehand in the DFT code, with the same PAW files. A threshold shift is the vacuum step of a blank, which is the same stack with a layer of HfO₂, less this stack's.", "check_against_measurements": "This method missed its check: for six elements, differences between mean shifts were 0.32 V off, where 0.25 was allowed and predicting no change gives 0.44. That supports a large change's direction, and not its size. The other quantities are unchecked. No measured shift was compared for Nb. No measured shift was compared for Sn.", "limits": "There is no silicon channel, gate metal or fixed charge, and the layer was put at the interface by hand. The potentials have no explicit long-range electrostatics. PET-MAD's energies favour large dipoles more than r²SCAN's do, so it probably exaggerates differences between layers. The slab's free faces can set its gap. The melt's height is fixed by an assumed volume for each oxide, which the added thickness mostly repeats.", "note": "This is one small glass. Its step scatters from glass to glass by 0.6 to 1.2 V, depending on the layer, so only the mean of many is a prediction. A state's shares are as the DFT code divides it among the atoms, and another division would give other shares.", "zero_of_the_shifts": "The blank only adds HfO₂ to HfO₂, which should shift nothing, yet its vacuum step lies 0.26 ± 0.05 V from that of the stack with no layer, for an unknown cause. So the zero of these shifts is unsure by about that much, and those from the blank were mostly more negative than the measured ones. This layer's mean shift is negative from the blank and positive from the stack with no layer, so the calculation doesn't show which way it moves a threshold.", "threshold_shift_of_all_cells_V": {"mean": -0.095, "standard_error": 0.073, "cells": 119, "mean_from_the_stack_with_no_layer": 0.182}, "r2SCAN": {"vacuum_step_hafnia_less_silica_eV": -1.495, "slab_gap_eV": 3.152, "highest_filled_state_shares": {"O": 0.95, "Si": 0.0, "Hf": 0.04, "Sn": 0.0, "Nb": 0.0}, "lowest_empty_state_shares": {"O": 0.51, "Si": 0.03, "Hf": 0.06, "Sn": 0.32, "Nb": 0.08}, "threshold_shift_V": 0.156, "largest_force_left_eV_per_angstrom": 0.095, "dopants": {"Nb": {"effective_coordination_number": 5.07, "oxygen_bond_angstrom": 1.941, "share_of_its_oxygens_on_Si": 0.17, "share_of_its_oxygens_on_Hf": 0.39}, "Sn": {"effective_coordination_number": 4.56, "oxygen_bond_angstrom": 1.996, "share_of_its_oxygens_on_Si": 0.44, "share_of_its_oxygens_on_Hf": 0.28}}, "Si_O_Si_bridges": 42, "oxygens_on_one_Si": 12, "O_O_bonds": 0}, "structure_from_the_learned_potentials": {"cell_angstrom": [10.5, 10.5, 30.0], "elements": "O Si O O O O Si O O O Si O O O Si O O Si O Si O Si O O O Si O Si Si O Si Si O O O O Si O O O O O Si O O O O O Si Si Si Si O O O O O O O O Si O O Si Si Si O O Si O Si O Hf O O O Hf Hf Hf O O O Hf Hf O O O Hf Hf O O Hf O O O O Hf O O Hf Hf Hf O O O O O O Hf O Hf O O O O O Hf O Hf Hf O Hf O Hf O O O O O O Hf O Hf O O O O O Hf Hf O O O O O O O Sn O O O Nb O O Sn O Sn O O O O O Nb O O O Nb O Sn Nb", "tags": "10101111011001011011101010001011110111000010000100101010010000010110110022222221112212211212111112211222112221112121212121212121221122121211121111111111111111111111111111", "positions_angstrom": [[6.551, 5.972, 17.113], [9.276, 6.598, 8.985], [1.233, 10.034, 10.436], [2.996, 5.014, 5.268], [8.39, 2.1, 11.298], [8.113, 8.094, 12.222], [0.276, 6.16, 12.393], [9.577, 10.496, 12.198], [1.563, 6.036, 6.999], [8.529, 6.251, 10.36], [1.29, 8.868, 11.619], [9.256, 2.443, 7.552], [2.486, 1.594, 8.992], [7.456, 10.021, 13.792], [8.118, 1.306, 7.441], [7.283, 10.241, 11.059], [4.083, 5.337, 12.342], [5.619, 5.34, 8.539], [3.427, 0.583, 11.278], [2.602, 0.267, 9.91], [8.115, 1.298, 16.466], [3.418, 9.474, 7.522], [4.207, 2.714, 12.706], [8.483, 7.932, 8.466], [5.076, 0.142, 12.964], [4.455, 5.193, 5.971], [5.246, 6.572, 5.608], [1.819, 4.564, 6.335], [9.176, 0.075, 16.63], [4.248, 5.209, 7.628], [4.693, 1.39, 11.971], [1.054, 3.681, 10.442], [1.975, 3.934, 13.251], [0.615, 5.091, 11.18], [0.328, 7.123, 8.931], [5.306, 7.658, 11.467], [8.134, 9.688, 12.341], [2.667, 3.679, 10.745], [0.644, 3.569, 8.839], [4.739, 2.2, 7.685], [10.146, 8.079, 6.557], [4.772, 8.794, 6.946], [8.118, 6.506, 11.912], [6.522, 4.073, 8.02], [7.016, 1.912, 6.407], [3.622, 9.763, 9.124], [6.17, 6.789, 8.066], [5.781, 1.821, 10.872], [5.922, 2.996, 6.929], [5.887, 7.631, 6.693], [7.25, 1.259, 10.475], [8.675, 8.676, 7.041], [1.655, 9.583, 13.081], [8.685, 10.321, 7.09], [0.438, 2.312, 11.115], [0.257, 4.085, 6.232], [2.465, 3.141, 6.856], [1.006, 6.414, 13.826], [2.119, 8.528, 7.375], [7.323, 1.287, 8.856], [10.026, 3.853, 7.686], [3.101, 0.407, 6.789], [5.366, 3.873, 5.669], [5.312, 6.046, 11.55], [0.922, 7.451, 7.438], [9.786, 1.656, 12.068], [6.739, 5.747, 12.26], [9.201, 5.213, 8.086], [3.229, 3.95, 12.269], [5.34, 5.328, 10.098], [3.167, 1.871, 7.537], [7.318, 8.254, 6.203], [9.718, 2.425, 23.203], [8.364, 9.429, 24.663], [3.113, 5.924, 24.673], [8.363, 5.924, 24.664], [9.731, 5.924, 23.196], [7.062, 4.172, 24.302], [9.731, 9.426, 23.194], [9.468, 5.867, 21.048], [3.004, 1.883, 18.39], [9.118, 7.127, 15.212], [1.816, 7.674, 24.303], [7.068, 7.675, 24.294], [1.375, 3.77, 19.543], [8.305, 0.689, 22.713], [5.914, 2.427, 24.731], [10.381, 2.29, 19.071], [8.22, 7.589, 20.56], [3.055, 4.167, 22.722], [9.391, 6.254, 17.429], [1.809, 0.677, 24.31], [0.57, 2.699, 17.262], [4.319, 9.473, 20.977], [3.897, 4.569, 18.737], [6.784, 2.496, 21.183], [5.647, 9.214, 19.266], [0.661, 2.425, 24.732], [5.584, 4.172, 22.918], [2.289, 3.731, 17.54], [3.04, 4.276, 20.597], [4.479, 5.925, 23.2], [0.335, 4.172, 22.92], [5.923, 5.93, 24.723], [1.274, 7.89, 16.103], [9.466, 2.436, 21.124], [3.068, 7.677, 22.718], [5.583, 0.679, 22.918], [4.467, 2.426, 23.209], [1.097, 0.93, 20.075], [3.069, 0.643, 20.27], [4.307, 5.816, 21.106], [5.924, 9.423, 24.724], [6.996, 5.875, 20.409], [5.594, 7.676, 22.906], [2.702, 0.179, 15.703], [7.062, 0.678, 24.302], [9.379, 4.134, 19.086], [4.478, 9.426, 23.202], [0.192, 9.554, 19.547], [3.105, 2.428, 24.691], [3.198, 7.554, 20.602], [8.306, 4.166, 22.714], [8.011, 3.999, 20.611], [0.672, 5.928, 24.727], [1.968, 9.057, 20.126], [3.112, 9.428, 24.674], [3.803, 2.409, 20.97], [0.335, 0.679, 22.919], [3.054, 0.688, 22.724], [5.685, 5.649, 18.849], [1.824, 6.144, 20.302], [1.81, 4.172, 24.309], [8.355, 2.427, 24.682], [3.853, 10.151, 18.528], [0.346, 7.676, 22.91], [9.934, 7.701, 19.364], [8.318, 7.677, 22.709], [7.666, 0.842, 20.767], [0.116, 5.712, 19.146], [9.422, 9.603, 21.036], [0.671, 9.422, 24.726], [8.45, 1.648, 19.076], [6.669, 3.803, 18.831], [4.35, 8.548, 14.209], [10.18, 0.012, 15.349], [1.311, 5.523, 17.396], [1.297, 9.472, 15.013], [8.366, 9.185, 16.84], [6.94, 9.292, 20.811], [2.687, 8.114, 11.296], [3.867, 0.859, 17.003], [7.172, 7.87, 18.709], [0.215, 7.679, 11.697], [0.996, 3.0, 14.683], [10.186, 0.18, 17.956], [6.878, 2.078, 17.837], [5.21, 2.141, 16.716], [10.395, 4.48, 15.299], [5.413, 10.039, 16.467], [6.202, 0.652, 19.13], [9.25, 5.782, 12.785], [0.196, 6.275, 15.684], [6.656, 7.76, 15.291], [2.684, 2.916, 15.753], [10.113, 2.148, 13.573], [5.948, 9.338, 14.824], [4.539, 7.45, 19.082], [4.106, 8.955, 12.294], [7.899, 7.277, 16.792]]}, "structure_after_r2SCAN": {"cell_angstrom": [10.5, 10.5, 30.0], "elements": "O Si O O O O Si O O O Si O O O Si O O Si O Si O Si O O O Si O Si Si O Si Si O O O O Si O O O O O Si O O O O O Si Si Si Si O O O O O O O O Si O O Si Si Si O O Si O Si O Hf O O O Hf Hf Hf O O O Hf Hf O O O Hf Hf O O Hf O O O O Hf O O Hf Hf Hf O O O O O O Hf O Hf O O O O O Hf O Hf Hf O Hf O Hf O O O O O O Hf O Hf O O O O O Hf Hf O O O O O O O Sn O O O Nb O O Sn O Sn O O O O O Nb O O O Nb O Sn Nb", "tags": "10101111011001011011101010001011110111000010000100101010010000010110110022222221112212211212111112211222112221112121212121212121221122121211121111111111111111111111111111", "positions_angstrom": [[6.815, 5.959, 16.791], [9.276, 6.598, 8.985], [1.205, 9.965, 10.307], [2.996, 5.014, 5.268], [8.367, 1.999, 11.326], [8.131, 8.016, 12.264], [0.342, 6.117, 12.286], [9.648, 10.419, 12.162], [1.563, 6.036, 6.999], [8.528, 6.23, 10.347], [1.306, 8.745, 11.4], [9.256, 2.443, 7.552], [2.486, 1.594, 8.992], [7.459, 10.076, 13.652], [8.118, 1.306, 7.441], [7.398, 10.106, 10.93], [4.152, 5.124, 12.398], [5.619, 5.34, 8.539], [3.311, 0.58, 11.276], [2.58, 0.255, 9.882], [8.403, 1.355, 16.175], [3.418, 9.474, 7.522], [4.262, 2.522, 12.751], [8.483, 7.932, 8.466], [5.035, -0.126, 12.819], [4.455, 5.193, 5.971], [5.246, 6.572, 5.608], [1.819, 4.564, 6.335], [9.404, 0.093, 16.362], [4.248, 5.209, 7.628], [4.661, 1.212, 11.934], [1.094, 3.596, 10.432], [2.001, 3.722, 13.295], [0.697, 5.038, 11.116], [0.328, 7.123, 8.931], [5.285, 7.492, 11.639], [8.196, 9.62, 12.267], [2.697, 3.542, 10.791], [0.644, 3.569, 8.839], [4.739, 2.2, 7.685], [10.146, 8.079, 6.557], [4.772, 8.794, 6.946], [8.159, 6.434, 11.915], [6.522, 4.073, 8.02], [7.016, 1.912, 6.407], [3.622, 9.763, 9.124], [6.17, 6.789, 8.066], [5.773, 1.63, 10.864], [5.922, 2.996, 6.929], [5.887, 7.631, 6.693], [7.266, 1.153, 10.462], [8.675, 8.676, 7.041], [1.841, 9.387, 12.885], [8.685, 10.321, 7.09], [0.42, 2.243, 11.07], [0.257, 4.085, 6.232], [2.465, 3.141, 6.856], [1.198, 6.41, 13.633], [2.119, 8.528, 7.375], [7.323, 1.287, 8.856], [10.026, 3.853, 7.686], [3.101, 0.407, 6.789], [5.366, 3.873, 5.669], [5.351, 5.88, 11.608], [0.922, 7.451, 7.438], [9.791, 1.591, 12.06], [6.814, 5.608, 12.253], [9.201, 5.213, 8.086], [3.264, 3.754, 12.326], [5.343, 5.288, 10.099], [3.167, 1.871, 7.537], [7.318, 8.254, 6.203], [9.998, 2.44, 22.874], [8.643, 9.444, 24.335], [3.392, 5.94, 24.344], [8.643, 5.939, 24.336], [10.011, 5.939, 22.867], [7.341, 4.187, 23.973], [10.01, 9.441, 22.866], [9.757, 5.886, 20.722], [3.246, 1.974, 18.155], [9.335, 7.204, 14.952], [2.096, 7.69, 23.974], [7.348, 7.69, 23.966], [1.661, 3.796, 19.193], [8.584, 0.704, 22.384], [6.193, 2.442, 24.402], [10.654, 2.317, 18.755], [8.48, 7.624, 20.235], [3.334, 4.182, 22.393], [9.616, 6.29, 17.172], [2.088, 0.692, 23.981], [0.812, 2.688, 16.868], [4.608, 9.491, 20.647], [4.188, 4.632, 18.418], [7.075, 2.501, 20.892], [5.889, 9.268, 18.925], [0.94, 2.44, 24.404], [5.863, 4.188, 22.589], [2.652, 3.805, 17.279], [3.326, 4.304, 20.288], [4.758, 5.94, 22.872], [0.615, 4.188, 22.591], [6.203, 5.945, 24.394], [1.462, 7.871, 16.006], [9.775, 2.451, 20.791], [3.347, 7.692, 22.39], [5.862, 0.694, 22.59], [4.746, 2.441, 22.881], [1.364, 0.963, 19.755], [3.329, 0.678, 19.979], [4.593, 5.842, 20.771], [6.204, 9.439, 24.396], [7.292, 5.894, 20.125], [5.873, 7.692, 22.578], [2.903, 0.19, 15.449], [7.341, 0.693, 23.973], [9.679, 4.167, 18.761], [4.758, 9.442, 22.874], [0.474, 9.579, 19.255], [3.384, 2.443, 24.362], [3.47, 7.586, 20.279], [8.585, 4.181, 22.385], [8.283, 3.993, 20.27], [0.951, 5.944, 24.398], [2.242, 9.099, 19.861], [3.392, 9.443, 24.346], [4.089, 2.445, 20.666], [0.614, 0.694, 22.59], [3.333, 0.704, 22.395], [5.988, 5.743, 18.558], [2.108, 6.162, 19.984], [2.09, 4.187, 23.98], [8.635, 2.442, 24.353], [4.102, 10.272, 18.234], [0.625, 7.691, 22.581], [10.198, 7.745, 19.063], [8.598, 7.692, 22.38], [7.948, 0.858, 20.441], [0.379, 5.752, 18.862], [9.692, 9.639, 20.713], [0.95, 9.437, 24.397], [8.682, 1.821, 18.783], [6.916, 3.859, 18.535], [4.228, 8.453, 14.253], [10.491, 0.01, 15.145], [1.56, 5.508, 17.089], [1.578, 9.386, 14.853], [8.574, 9.224, 16.605], [7.213, 9.316, 20.462], [2.681, 7.962, 11.029], [4.062, 1.018, 16.689], [7.373, 7.831, 18.408], [0.188, 7.627, 11.586], [1.016, 2.808, 14.767], [10.377, 0.235, 17.715], [7.139, 2.141, 17.512], [5.469, 2.248, 16.439], [10.523, 4.493, 15.092], [5.599, 10.141, 16.214], [6.519, 0.678, 18.79], [9.34, 5.711, 12.726], [0.383, 6.242, 15.482], [6.77, 7.797, 15.049], [2.986, 2.779, 15.616], [10.108, 2.128, 13.542], [5.939, 9.322, 14.604], [4.769, 7.506, 18.736], [3.928, 8.693, 12.323], [8.123, 7.31, 16.464]]}, "run_times": ["melt and quench of 2 cells with the learned potential PET-MAD, 64 runs (170 atoms): 2,131 to 8,545 s each on 4 vCPUs (AMD EPYC, Intel Xeon).", "r²SCAN relaxation, 128 runs (170 atoms): 104 to 881 s each on 16 vCPUs (AMD EPYC, Intel Xeon).", "HSE06 single point, 3 runs (170 atoms): 659 to 1,040 s each on 16 vCPUs (AMD EPYC, Intel Xeon)."]}